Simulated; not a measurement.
{"formula": "Ti4O7", "space_group": "P-1", "property": "relaxed structure and ground state", "method": {"name": "SCAN", "program": "VASP 6.6.1", "in_general": "The crystal is relaxed with density functional theory in VASP, a plane-wave PAW code, using SCAN, a meta-GGA functional, with spin. DFT starts from a learned potential's guess (PET-MAD or PET-OMat) where that lies near the starting structure, and from the starting structure too where the guess goes far. A few collinear magnetic orders are tried wherever a moment survives, and the relaxation keeps the starting symmetry unless such an order lowers it. All this is at 0 K, for perfectly ordered crystals, without zero-point energy, spin–orbit coupling, a Hubbard U or long-range dispersion forces. VASP gives the energies, forces and stresses, and our own optimiser moves the atoms and the cell, with the stress corrected for the finite cutoff."}, "values": {"volume_Å3_per_atom": 10.5, "density_g_per_cm3": 4.36, "formation_energy_eV_per_atom": -3.309, "band_gap_eV": 0.37, "least_direct_gap_eV": 0.4, "magnetic_order": "antiferromagnetic", "net_spin_moment_μB_per_formula_unit": 0.0, "largest_atomic_spin_moment_μB": 0.29}, "structure": {"cell": {"a": 5.607, "b": 6.875, "c": 7.147, "alpha": 63.61, "beta": 70.74, "gamma": 75.09}, "sites": [["Ti", "2i", 0.176, 0.1095, 0.2601], ["Ti", "2i", 0.2031, 0.085, 0.7589], ["Ti", "2i", 0.2742, 0.6241, 0.5908], ["Ti", "2i", 0.2807, 0.6427, 0.089], ["O", "2i", 0.0268, 0.1704, 0.5235], ["O", "2i", 0.0831, 0.378, 0.7672], ["O", "2i", 0.1733, 0.7772, 0.7982], ["O", "2i", 0.2033, 0.9503, 0.0695], ["O", "2i", 0.36, 0.3419, 0.0853], ["O", "2i", 0.3993, 0.5311, 0.3467], ["O", "2i", 0.458, 0.8986, 0.3717]], "relaxed_in": "SCAN", "starting_structure": "a measured one from the Crystallography Open Database", "before_relaxation": {"space_group": "P-1", "cell": {"a": 5.594, "b": 6.913, "c": 7.13, "alpha": 64.09, "beta": 70.98, "gamma": 75.32}, "sites": [["Ti", "2i", 0.1813, 0.0987, 0.2582], ["Ti", "2i", 0.1875, 0.1005, 0.7573], ["Ti", "2i", 0.2826, 0.6281, 0.5915], ["Ti", "2i", 0.2828, 0.6319, 0.0892], ["O", "2i", 0.0271, 0.1692, 0.5218], ["O", "2i", 0.0862, 0.3862, 0.7631], ["O", "2i", 0.1762, 0.7792, 0.8001], ["O", "2i", 0.2091, 0.9468, 0.0622], ["O", "2i", 0.3536, 0.3404, 0.083], ["O", "2i", 0.3915, 0.5318, 0.3456], ["O", "2i", 0.4602, 0.8956, 0.373]]}}, "measured": ["Measured at an unlisted temperature: a = 5.594 Å, b = 6.913 Å, c = 7.130 Å, α = 64.09°, β = 70.98° and γ = 75.32° (Hodeau and Marezio, Journal of Solid State Chemistry, 1979; COD 1008049). The relaxed volume is 0.6% smaller. In the measured cell, the relaxed fractional coordinates put every atom within 0.12 Å of its measured place."], "notes_on_the_results": {"notes": ["Relaxed Ti₄O₇: space group P-1, 22 atoms in the primitive cell, 10.50 Å³ per atom, 4.36 g/cm³", "Neighbours: Ti1, Ti2, Ti3 and Ti4 have 6 O at 1.83 to 2.22 Å [TiO₆ octahedron, uneven bonds, angles 75 to 107°]. O1, O3 and O4 have 4 Ti at 1.97 to 2.22 Å. O2, O5, O6 and O7 have 3 Ti at 1.83 to 2.09 Å. The shortest Ti–Ti distance is 2.85 Å.", "Formation energy: −3.309 eV per atom, from ω-Ti (space group P6/mmm, ferrimagnetic in SCAN, unlike the real metal; SCAN puts this form 27 meV per atom lower than hcp Ti) and O₂ molecules.", "Magnetism: antiferromagnetic, with no net moment. Spins are opposed in all of the Ti1–Ti2 pairs at 2.85 Å and in none of the Ti1–Ti3 pairs at 2.91 Å. The pairs that O bridges at over 140° are Ti–O–Ti at 3.82 Å (141°), all parallel. The moments within atomic spheres, whose radii are about 0.4 of each atom's shortest bond and so grow with it, are Ti1 ±0.28, Ti2 ±0.19, Ti3 ±0.26, Ti4 ±0.29 μB.", "This is the lowest state found from nine collinear starts. On the structure relaxed from parallel spins, rougher runs with fewer k-points give the states these energies in meV per Ti, by the share of pairs that are opposed: parallel (0.3 μB on only half of the Ti), 0; none of Ti4–Ti4 at 2.84 Å, all of Ti3–Ti4 at 3.49 Å, all at 3.53 Å, all at 3.57 Å and all at 3.62 Å (0.3 μB on only half of the Ti), +4.4; all of Ti4–Ti4 at 2.84 Å, none of Ti3–Ti4 at 3.49 Å, all at 3.53 Å, all of Ti1–Ti4 at 3.54 Å, all of Ti3–Ti4 at 3.57 Å, none at 3.62 Å and all of Ti1–Ti4 at 3.75 Å (0.2 μB on only 3/4 of the Ti), +18.1. The order that ends lowest has all of Ti1–Ti2 at 2.81 Å, all of Ti4–Ti4 at 2.84 Å, none of Ti3–Ti4 at 3.49 Å, all at 3.53 Å, all of Ti1–Ti4 at 3.54 Å, all of Ti3–Ti4 at 3.57 Å, none at 3.62 Å and all of Ti1–Ti4 at 3.75 Å opposed. With each relaxed and with the full k-points, this state lies 4.2 meV per Ti below parallel spins. The list leaves out further states, from +23 up.", "Band gap (SCAN): 0.37 eV, indirect, from a point near k = (0.2, −0.26, 0.07) to a point near k = (−0.44, 0.14, 0.06). The least direct gap is 0.40 eV, at a point near k = (0.19, −0.27, 0.07). Here k is in the reciprocal axes of the conventional cell."]}, "run_times": {"this_calculation": ["The learned potential PET-MAD, first guess at the structure, which DFT may not use (22 atoms): 12 s on 4 vCPUs (AMD EPYC).", "VASP, SCAN single point (22 atoms, 24 k-points, spin-polarised, light settings): 11 min on 4 vCPUs (Intel Xeon).", "VASP, SCAN single point, 10 runs: from 4.3 min (22 atoms, 64 k-points, light settings) to 48 min (44 atoms, 32 k-points, spin-polarised, light settings) on 16 vCPUs, summing to 2.6 h.", "VASP, SCAN single point, 2 runs (22 atoms, 210 k-points, spin-polarised): 21 to 24 min each on 32 vCPUs (AMD EPYC).", "The learned potential PET-OMat, finite-difference Hessian to precondition DFT's relaxation, 2 runs (22 atoms): 11 to 14 s each on 4 vCPUs (Intel Xeon).", "VASP, SCAN relaxation, 2 runs (22 atoms, 100 k-points, spin-polarised): 62 min (10 steps) and 74 min (7 steps) on 32 vCPUs.", "VASP, SCAN single point with band energies (22 atoms, 100 k-points, bands at 370 k-points, spin-polarised): 54 min on 32 vCPUs (AMD EPYC).", "Together these used 167 vCPU-hours."]}}